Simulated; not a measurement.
{"formula": "Mg2CrIr5B2", "space_group": "P4/mbm", "property": "relaxed structure and formation energy", "method": {"name": "r²SCAN", "program": "our DFT code", "known_error": "On magnetic metals in our tests, it missed measured formation enthalpies by 0.08 eV per atom and volumes by 2% on average. Its competing phases and elements may have used one too. Put on one zero, their energies agreed within 0.13 meV per atom in nine of ten, but about one magnetic run in fifty ended in another state."}, "notes": ["A learned potential took the relaxation's first steps, and DFT finished it. No distortion of lower symmetry was looked for, except any that an order of spins or orbitals brings, so the crystal may be unstable against one.", "The values with spin–orbit coupling rest on a further run, with no atom moved and the spins started along c. All the others leave it out. In our tests on six compounds, our DFT code and VASP differed by 0.01 eV per atom on average in the coupling's effect on the formation energy.", "The hull is built from a list of measured and predicted phases of these elements, in the same method. Most of those were relaxed by a learned potential and then loosely by DFT, which in a few left the potential's cell as it was.", "In our tests the cohesive energies of 22 transition metals missed by 0.4 eV per atom on average, and a compound carries its elements' errors in proportion.", "The states at the Fermi level are averaged over about 0.1 eV.", "A label such as Ir1 counts that element's sites, in the structure's order.", "Our list of phases has no other structure of this formula, so none was compared.", "r²SCAN puts the magnetic metals Cr, Fe and Co too low in energy beside many of their compounds, so one that has been made can seem unstable, most of all where that element is among its competing phases. In our tests, the formation energies of CoSb, Co₂P, Zr₂Co, HfCo₂, FeGe, FeSi and Cr₃Si lay about 0.1 to 0.2 eV per atom above measured ones, but those of Pt's alloys with Cr or Fe (CrPt₃, FePt, FePt₃ and Fe₃Pt) lay about as far below.", "r²SCAN can give a metal moments that are too large, or that the real one lacks, and can choose the wrong order."], "structure": {"cell": {"a": 9.431, "c": 2.91}, "sites": [["Mg", "4g", 0.1771, 0.6771, 0], ["Cr", "2a", 0, 0, 0], ["Ir", "2c", 0, 0.5, 0.5], ["Ir", "8j", 0.0711, 0.2155, 0.5], ["B", "4g", 0.3755, 0.8755, 0]], "relaxed_in": "r²SCAN", "before_relaxation": {"source": "a calculated one from the Materials Project", "space_group": "P4/mbm", "cell": {"a": 9.516, "c": 2.908}, "sites": [["Mg", "4g", 0.1753, 0.6753, 0], ["Cr", "2a", 0, 0, 0], ["Ir", "2c", 0, 0.5, 0.5], ["Ir", "8j", 0.0729, 0.2133, 0.5], ["B", "4g", 0.3748, 0.8748, 0]]}}, "values": {"formation_energy_eV_per_atom": -0.471, "energy_above_hull_meV_per_atom": 0, "cohesive_energy_eV_per_atom": 5.96, "band_gap_eV": 0.0, "states_at_fermi_level_per_eV_per_atom": 0.2, "unenhanced_sommerfeld_coefficient_mJ_per_K2_per_mol_of_atoms": 0.48, "density_g_per_cm3": 13.9, "volume_Å3_per_atom": 12.94, "magnetic_order": "antiferromagnetic", "kind_of_order_is_decided_in_this_method": true, "net_moment_μB_per_formula_unit": 0.0, "formation_energy_with_spin_orbit_eV_per_atom": -0.454, "band_gap_with_spin_orbit_eV": 0.0, "states_at_fermi_level_with_spin_orbit_per_eV_per_atom": 0.2, "dimensions_of_bonding": 3, "is_polar": false, "nearest_neighbours_Å": {"Ir–B": 2.16, "Cr–Ir": 2.59, "Mg–B": 2.65}, "neighbours": {"Mg": "3 B (1 at 2.65 and 2 at 2.89 Å), 10 Ir (2 at 2.77, 4 at 2.81 and 4 at 2.94 Å) and 2 Mg at 2.91 Å", "Cr": "8 Ir at 2.59 Å and 2 Cr at 2.91 Å", "Ir1": "4 B at 2.21 Å, 6 Ir (4 at 2.77 and 2 at 2.91 Å) and 4 Mg at 2.77 Å", "Ir2": "2 B at 2.16 Å (85° apart), 2 Cr at 2.59 Å, 6 Ir at 2.77 to 3.03 Å and 4 Mg (2 at 2.81 and 2 at 2.94 Å)", "B": "6 Ir (4 at 2.16 and 2 at 2.21 Å) and 3 Mg (1 at 2.65 and 2 at 2.89 Å)"}, "shortest_distances_of_other_pairs_Å": {"Mg–Cr": 3.47}, "lowest_mixture_of_other_formulas": [{"formula": "Mg6Ir11B6", "space_group": "Pmmm", "share_of_atoms": 0.767, "formation_energy_eV_per_atom": -0.522, "structure_is_by_analogy": true}, {"formula": "CrIr", "space_group": "Pmma", "share_of_atoms": 0.167, "formation_energy_eV_per_atom": -0.249, "structure_is_by_analogy": true}, {"formula": "CrIr3", "space_group": "Pm-3m", "share_of_atoms": 0.067, "formation_energy_eV_per_atom": -0.249, "structure_is_from": "the Materials Project"}], "energy_above_that_mixture_meV_per_atom": -12}, "notes_on_the_results": {"notes": ["The formation energy is relative to hcp Mg, antiferromagnetic bcc Cr, fcc Ir and α-rhombohedral B.", "The relaxed crystal is itself among the listed phases, one from the Materials Project, and the Materials Project or the COD lists a sample in its space group.", "Its electrons could fill whole bands, but these overlap the next by at least 0.70 eV."]}, "run_times": {"relaxation_and_ground_state": ["Our DFT code, r²SCAN single point, 2 runs (20 atoms): 10 s (162 k-points, light settings) and 21 s (32 k-points, spin-polarised) on 4 vCPUs (AMD EPYC).", "Our DFT code, r²SCAN single point, 14 runs (spin-polarised): from 11 s (20 atoms, 162 k-points, light settings) to 97 s (40 atoms, 162 k-points, light settings) on 16 vCPUs (AMD EPYC), summing to 8.3 min.", "Our DFT code, r²SCAN relaxation, 4 runs (spin-polarised): from 30 s (20 atoms, 144 k-points, 4 steps) to 67 s (40 atoms, 180 k-points, 4 steps) on 16 vCPUs (AMD EPYC), summing to 2.8 min.", "Our DFT code, r²SCAN single point with band energies, 3 runs (40 atoms, 180 k-points, spin-polarised): from 49 s (bands at 21 k-points) to 1.7 min (bands at 72 k-points) on 16 vCPUs (AMD EPYC), summing to 3.5 min.", "Our DFT code, r²SCAN single point with density of states (40 atoms, 45 k-points, 360-point k-mesh for the density of states, spin-polarised): 53 s on 16 vCPUs (AMD EPYC).", "Our DFT code, r²SCAN+SOC single point with density of states (40 atoms, 45 k-points, 360-point k-mesh for the density of states): 25 min on 16 vCPUs (AMD EPYC).", "Together these used 11 vCPU-hours."]}}